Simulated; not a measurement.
{"formula": "C22H24N2O8", "space_group": "P-1", "property": "spin–orbit splittings at the band edges", "method": {"name": "r²SCAN with spin–orbit coupling", "program": "dft", "known_error": "In our tests on 11 semiconductors with no atom heavier than tellurium, r²SCAN's split-off energies were typically 5% under the measured ones (in Carrier and Wei, arXiv:cond-mat/0403409), while its gaps are usually too narrow, and its spin splittings have had only one test against measurement (Sakano et al., arXiv:1205.3005)."}, "notes": ["The bands, and so the gap, were made self-consistent with spin–orbit coupling, with no atom moved.", "The crystal has an inversion, which with time reversal keeps every level twofold, so no band's spins are split.", "Coordinates of k are in the reciprocal axes of the conventional cell.", "The remaining notes are on the crystal's structure and ground state.", "In a crystal of molecules, the gap in r²SCAN+rVV10 was typically 35 to 45% narrower than by G₀W₀ in our tests."], "structure": {"cell": {"a": 5.563, "b": 9.214, "c": 10.993, "alpha": 117.03, "beta": 95.55, "gamma": 86.04}, "sites": [["C", "2i", 0.0051, 0.1456, 0.3899], ["C", "2i", 0.1336, 0.6402, 0.8349], ["C", "2i", 0.1485, 0.7786, 0.9568], ["C", "2i", 0.2013, 0.8695, 0.5383], ["C", "2i", 0.2015, 0.7472, 0.388], ["C", "2i", 0.296, 0.6086, 0.7332], ["C", "2i", 0.3267, 0.894, 0.9824], ["C", "2i", 0.4098, 0.7788, 0.3244], ["C", "2i", 0.4414, 0.6572, 0.1794], ["C", "2i", 0.4732, 0.7153, 0.755], ["C", "2i", 0.4916, 0.8617, 0.8791], ["H", "2i", -0.0027, 0.5529, 0.817], ["H", "2i", 0.0259, 0.8023, 0.0351], ["H", "2i", 0.0301, 0.7532, 0.3324], ["H", "2i", 0.1316, 0.0547, 0.2103], ["H", "2i", 0.1948, 0.995, 0.5518], ["H", "2i", 0.2196, 0.6238, 0.3789], ["H", "2i", 0.2775, 0.4975, 0.6376], ["H", "2i", 0.3456, 0.4099, 0.9649], ["H", "2i", 0.3697, 0.8591, 0.5944], ["H", "2i", 0.3904, 0.8992, 0.3268], ["H", "2i", 0.3996, 0.3063, 0.3207], ["H", "2i", 0.4191, 0.2203, 0.6169], ["O", "2i", 0.0094, 0.9565, 0.7422], ["O", "2i", 0.1707, 0.2392, 0.4472], ["O", "2i", 0.3007, 0.5462, 0.1128], ["O", "2i", 0.3652, 0.32, 0.8688], ["N", "2i", 0.3397, 0.0312, 0.1008]], "relaxed_in": "r²SCAN+rVV10", "starting_structure": "a measured one from the Crystallography Open Database"}, "values": {"r²SCAN_gap_without_the_coupling_eV": 2.05, "r²SCAN_gap_with_the_coupling_eV": 2.05, "valence_top_at": "Γ", "conduction_bottom_at": "zone-boundary point k = (0, 0, 0.5)", "valence_spin_splitting_meV": 0, "valence_spin_splitting_coefficient_α_eV_Å": 0, "conduction_spin_splitting_meV": 0, "conduction_spin_splitting_coefficient_α_eV_Å": 0}, "ground_state": {"method": "r²SCAN+rVV10", "program": "dft", "energy_above_hull_meV_per_atom": 156, "magnetic_order": "none"}, "notes_on_the_results": {"notes": ["Without the coupling, neither edge is a threefold level that lies clear of the other bands, so no split-off energy is given.", "The remaining notes are on the crystal's structure and ground state.", "Its volume ends 9% smaller and its cell's b ends 8% shorter than in the measured structure from which it began. The calculation leaves out thermal and zero-point expansion."]}, "run_times": {"this_property": ["r²SCAN single point, 2 runs (56 atoms): 12 s (24 k-points) and 28 s (84 k-points) on 16 vCPUs (Intel Xeon).", "r²SCAN single point with band energies, 2 runs (56 atoms, 24 k-points): 19 s (bands at 31 k-points) and 46 s (bands at 93 k-points) on 16 vCPUs (Intel Xeon).", "r²SCAN+SOC single point with band energies (56 atoms, 24 k-points, with a search for the band edges over many further k-points): 28 s on 16 vCPUs (Intel Xeon).", "Together these used 35 vCPU-minutes."]}}